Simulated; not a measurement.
{"formula": "Pr5As2O10Cl", "space_group": "C2/m", "property": "band gap", "method": {"name": "HSE06, without phonons or spin–orbit coupling", "program": "our DFT code"}, "notes": ["Real 4f levels can lie within the gap, and absorb light below it.", "Coordinates of k are in the reciprocal axes of the conventional cell.", "The remaining notes are on the crystal's structure and ground state.", "Pr is calculated as trivalent, with its 4f electrons held in the core, so their moment and levels are left out. Its PAW file is pslibrary's, regenerated with an added f projector that was set by agreement with VASP.", "Pr's filled 4f level can really lie above the anions' bands, and narrow the gap greatly. Pr₂O₃'s measured optical gap is 3.9 eV (quoted by Boust et al., arXiv:2110.00400), while in our test HSE06 gave 5.3 with Pr's 4f shell frozen."], "structure": {"cell": {"a": 12.607, "b": 5.738, "c": 9.162, "beta": 116.93}, "sites": [["Pr", "2a", 0, 0, 0], ["Pr", "4i", 0.2515, 0, 0.8687], ["Pr", "4i", 0.5023, 0, 0.2944], ["As", "4i", 0.2165, 0, 0.3901], ["O", "4i", 0.3574, 0, 0.3936], ["O", "8j", 0.1197, 0.2539, 0.9158], ["O", "8j", 0.143, 0.2322, 0.2485], ["Cl", "2c", 0, 0, 0.5]], "relaxed_in": "r²SCAN", "starting_structure": "a calculated one from the Materials Project"}, "values": {"band_gap_eV": 4.43, "gap_type": "indirect", "valence_top_at": "zone-boundary point k = (0.5, 0.5, 0)", "conduction_bottom_at": "Γ", "least_direct_gap_eV": 4.47, "least_direct_gap_at": "Γ"}, "ground_state": {"method": "r²SCAN", "program": "our DFT code", "energy_above_hull_meV_per_atom": 0, "band_gap_eV": 3.58, "magnetic_order_without_4f_moments": "none"}, "notes_on_the_results": {"on_the_method": {"known_error": "In our tests on crystals other than halides to which it gave 4 to 6 eV, HSE06 missed 14 measured band gaps by 0.4 eV on average, nearly always too narrow, and 28 edges of absorption by as much, either way."}}, "run_times": {"this_property": ["Our DFT code, HSE06 single point with band energies (18 atoms, 24 k-points, bands at 3 k-points): 2.0 min on 16 vCPUs (Intel Xeon)."]}}